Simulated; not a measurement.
{"defect": "a dangling bond on Si, backed by two C and one N", "passivant": "As in place of the Si", "place": "0.7 Å into the 4H-SiC from interface 2, 4H-SiC(11-20) under nitrided SiO₂", "stack": "nitrided SiO₂ on 4H-SiC(11-20)", "series": ["one dangling bond's passivants (at H164, a dangling bond on Si, backed by two C and one N) in a stack of nitrided SiO₂ on 4H-SiC(11-20), by the passivant"], "model": "The clean cell has 251 atoms and is 10.7 × 10.1 Å in the plane. It repeats 15 Å of 4H-SiC and 12 Å of amorphous SiO₂, with no vacuum. In the plane the 4H-SiC has r²SCAN's lattice constant (a = 3.078 Å). The film is one small, fully bonded network of about 2.3 g/cm³, which stands in for the glass. Each face has seven Si–O and one C–Si bonds to the film, with six threefold N atoms in place of C. The cell is one of 48 networks that were annealed by switching bonds under a model of springs, with four H atoms on chosen sorts of site. The learned potential PET-MAD relaxed the lowest, and r²SCAN chose among eight for a low energy, a clean gap, a small field in the channel and a usual density. The cell was aged until 47 anneals and pushes with PET-MAD proposed nothing that r²SCAN put 0.01 eV lower. r²SCAN then relaxed its atoms and its period. A real interface has many local structures, and this is only one.", "method": "Plane-wave PAW DFT in our DFT code, with waves that fade out about a cutoff of 510 eV and end at 561, the one k-point (¼, ¼, ¼) and 0.01 eV of Gaussian smearing. The meta-GGA r²SCAN and the screened hybrid HSE06 each relaxed all the atoms, at a fixed lattice. The learned potential PET-MAD, which knows no charge, relaxed 12 starts of the bare defect and 16 with the passivant, and proposed their forms. Rough neutral single points, and then the relaxed states' orbitals, suggested which charges could be stable with the Fermi level between about -1.6 and 4.7 eV on HSE06's scale below. No charge past ±4 was tried, nor past ±2 in a cell that differs from the clean one only by an O atom or an added H. r²SCAN relaxed the likeliest forms, and any that were built by rule, with the charge +1, 0 or −1 when bare and +2, +1, 0, −1 or −2 with the passivant. HSE06 relaxed the lowest of them, and further starts. Each charge's lowest state was then solved again with a free spin and a search for lower electronic states. A charge counts only if it stays at the defect, and its periodic images are removed by this study's own solution of Komsa and Pasquarello's model for layered dielectrics. The single points are only of the charges that HSE06 holds. So small a cell can't show a shallow level. A layer's band edges are calculated apart, in the same functional on a k-mesh, and lined up by the potential at its inner atoms. They are the bulk material's, and lack a thin layer's confinement, though a monolayer's are those of the lone sheet. A crystal's have r²SCAN's shift from spin–orbit coupling, which nothing else has, and a glass's lie in the tails of its bands. No energy has vibrations or temperature.", "known_errors": "Against 10 measured activation energies of H₂'s reaction with dangling bonds and of the H's loss, with zero-point terms, HSE06 was 0.35 eV off on average (16% of their size). That missed our marks, but beat predicting no change between like cases. The others' mean misses were: HISS 0.36 eV (17%), r²SCAN 0.39 eV (18%). At the Si and Ge of a channel, its barriers counted from H₂ in the gas were on average 0.33 eV too low (21%), and its energies to free an H atom 0.48 eV too high (18%). Some of the measured barriers count from H₂ dissolved in the oxide, which could move that first error by 0.1 eV (6%) either way. Those are all in Si, SiGe, SiC or SiO₂, and no other material's, passivant's or step's energy was checked. r²SCAN's anharmonic X–H stretches were on average 2.6% from 12 measured ones, some of them on free surfaces. That failed our check, as it did no better between like cases than predicting no change. Against 10 measured levels of dangling bonds at Si and SiC under SiO₂, HSE06 was 0.58 eV off on average (28% of the gap). That failed our check, as it did no better between like cases than predicting no change. On Si its +1/0 levels were on average 0.31 eV too low (28%), and its 0/−1 levels 0.13 eV too high (12%). On SiC those of a C adatom over a second-layer C, which may not be the measured centre, were 2.01 eV too high (62%). On the hollow site, which was tried afterwards, its +1/0 level was 0.43 eV too low (13%), and its 0/−1 level 0.92 eV too high (28%). Against 46 measured levels of main-group defects in bulk crystals, placed in the middle of such stacks' channels, HSE06 gave a value for 43, and was 0.13 eV off on average (7% of the gap). That missed our marks, but beat predicting no change between like cases. Against 24 measured levels of transition metals placed likewise, HSE06 was 0.18 eV off on average (13% of the gap). That passed our check. Against 9 measured levels in insulators, which are less surely assigned, HSE06 gave a value for 7, and was 0.54 eV off on average (8% of the insulator's calculated gap), mostly too low. That missed our marks, but beat predicting no change between like cases. Against 36 measured valence offsets at insulators, HSE06 was 0.73 eV off on average (36% of their size), mostly too low. That missed our marks, but beat predicting no change between like cases. HSE06's isotropic hyperfine couplings were a median of 22% from 9 measured ones. That missed our marks, but beat predicting no change between like cases. A 4×4 k-mesh moved r²SCAN's formation energies of seven defects by up to 0.03 eV (about 1%) in a stack on Si that is 12 Å wide, and a Si vacancy's by 0.18 eV (about 5%) in one of 11 Å. The search for forms had one round unless the method says two, and it can miss a lower one, above all in a glass. After one round, a harder search put some charge over 0.1 eV lower in r²SCAN in 18 of 70 random defects, by 0.55 eV on average (19% of those formation energies) and up to 1.3. After two, a third round did so in 8 of 50 others, by 0.47 eV on average (23% of those formation energies) and up to 1.0. A state with fewer than two unpaired electrons had our DFT code's light search for lower electronic states, and its standard one lowered none of 180 such states. In 139 defects, VASP's r²SCAN levels on the same structures differed by 0.02 eV on average (0.8% of the first layer's HSE06 gap). In 73 cases drawn at random, a wider search from another seed found a passivated form over 0.1 eV lower in r²SCAN for 21, by up to 3.44 eV (74% of its binding energy). In 69 cases, VASP's r²SCAN binding energy on the same structures differed by 0.03 eV on average (0.5%).", "notes": ["With the passivant: At a level outside the gap of 4H-SiC, one of the two charges would in time give its carrier to those bands. It stays at the defect here, since this thin cell's gap is wider or its own atoms hold it."], "conventions": "Edges, levels and orbitals count from each functional's own valence edge of 4H-SiC, where that layer comes nearest to the bare defect. A built-in field makes that edge vary with depth, which moves any energy that changes the charge. A binding energy is what it takes to remove the passivant, and a reaction energy is negative where passivation gives energy off. A solid element has its r²SCAN structure, with rVV10 for As, a dense k-mesh, and no spin unless it's Cr, Mn, Fe, Co or Ni. An energy at an edge or at mid-gap has the Fermi level there in 4H-SiC, and each defect in its lowest held charge. Atoms keep their numbers in the clean stack, added ones follow those, and z runs across the layers. Each near atom is at its periodic image nearest the defect, so a bond may cross the cell's edge. An IAO charge is an atom's charge in our DFT code's intrinsic atomic orbitals.", "band_edges_eV": {"HSE06": {"4H-SiC": {"valence": 0.0, "conduction": 3.13}, "amorphous SiO₂": {"valence": -2.6, "conduction": 4.88}}, "HISS": {"4H-SiC": {"valence": 0.0, "conduction": 3.67}, "amorphous SiO₂": {"valence": -2.97, "conduction": 5.57}}, "TASK": {"4H-SiC": {"valence": 0.0, "conduction": 2.96}, "amorphous SiO₂": {"valence": -2.42, "conduction": 6.07}}, "r²SCAN": {"4H-SiC": {"valence": 0.0, "conduction": 2.6}, "amorphous SiO₂": {"valence": -2.16, "conduction": 4.2}}, "G₀W₀ from HSE06, in the bulk crystal, on HSE06's scale, with no like correction to the defect's levels": {"known_error": "G₀W₀'s edges aren't shown to be better than the hybrids'. It has no vertex terms or vibrations, its gap of Si is 1.41 eV, or 26% over the 1.12 measured at room temperature, and a start from r²SCAN made seven crystals' gaps 6 to 15% narrower.", "4H-SiC": {"valence": -0.68, "conduction": 3.01}}}, "reaction_energy_at_mid-gap_eV": {"exchanging atoms with grey As and Si": {"HSE06": 0.28, "HISS": 0.34, "r²SCAN": 0.36}}, "effect on the gap of 4H-SiC": {"bare, it has a deep level in the gap; with the passivant, it is neutral across the gap": ["HSE06", "TASK", "r²SCAN"], "bare, it has a deep level in the gap; with the passivant, it has a deep level in the gap": ["HISS"]}, "lowest_held_charges_as_the_Fermi_level_rises_through_that_gap": {"bare": {"HSE06": ["+1", "0", "−1"], "HISS": ["+1", "0", "−1"], "TASK": ["+1", "0", "−1"], "r²SCAN": ["+1", "0", "−1"]}, "passivated": {"HSE06": ["0"], "HISS": ["+1", "0"], "TASK": ["0"], "r²SCAN": ["0"]}}, "charge_transition_levels_eV": {"bare": {"+1/0": {"HSE06": 1.41, "HISS": 1.66, "TASK": 1.07, "r²SCAN": 0.93}, "0/−1": {"HSE06": 2.77, "HISS": 3.23, "TASK": 2.63, "r²SCAN": 2.37}}, "passivated": {"+1/0": {"HSE06": -0.04, "HISS": 0.21, "TASK": -0.39, "r²SCAN": -0.23}, "0/−1, which are never the lowest together in HSE06": {"HSE06": 4.03, "HISS": 4.46, "TASK": 3.73, "r²SCAN": 3.47}, "0/−2": {"HSE06": 3.91, "HISS": 4.34, "TASK": 3.62, "r²SCAN": 3.4}, "−1/−2, which are never the lowest together in HSE06": {"HSE06": 3.8, "HISS": 4.23, "TASK": 3.5, "r²SCAN": 3.34}}}, "agreement_of_the_functionals": {"all_give_the_reaction_with_the_elements_one_sign": true}, "bare_at_mid-gap_in_HSE06": [{"charge": "0", "net_spin_moment_mu_B": 1, "atoms": [{"atom": "Si1", "bonds_angstrom": {"N2": 1.78, "C20": 1.91, "C8": 1.935}, "bond_angles_degrees": [106.2, 108.5, 115.8], "iao_charge": 0.86, "iao_charge_in_the_clean_stack": 1.02}], "largest_move_of_a_host_atom_angstrom": {"within 5 Å": 0.01, "beyond": 0.01}, "hirshfeld_spins": {"Si1": 0.6}, "hyperfine_couplings_MHz": [{"atom": "Si1", "isotope": "Si-29", "isotropic": -722.8, "principal_values": [-861.8, -653.7, -652.9]}, {"atom": "C20", "isotope": "C-13", "isotropic": 35.4, "principal_values": [29.4, 29.8, 47.1]}, {"atom": "C8", "isotope": "C-13", "isotropic": 34.1, "principal_values": [28.0, 28.3, 46.1]}, {"atom": "Si21", "isotope": "Si-29", "isotropic": -26.0, "principal_values": [-31.3, -23.6, -23.0]}], "localised_orbitals": [{"eV": 0.82, "spin": "up", "filling": 1.0, "share_on_the_near_atoms": 0.86, "largest_shares": {"Si1": 0.5, "C20": 0.09, "C8": 0.08}}, {"eV": 3.35, "spin": "down", "filling": 0.0, "share_on_the_near_atoms": 0.79, "largest_shares": {"Si1": 0.46}}], "included_correction_for_periodic_images_eV": 0.0}], "passivated_in_HSE06": [{"charge": "+1", "net_spin_moment_mu_B": 1, "atoms": [{"atom": "As252", "bonds_angstrom": {"N2": 1.839, "C20": 1.943, "C8": 1.97}, "bond_angles_degrees": [104.5, 108.2, 114.1], "iao_charge": 1.02}], "new_bonds_angstrom": {"N2–As252": 1.84, "C8–As252": 1.97, "C20–As252": 1.94}, "largest_move_of_a_host_atom_angstrom": {"within 5 Å": 0.06, "beyond": 0.03}, "hirshfeld_spins": {"As252": 0.44, "C20": 0.11, "C8": 0.1, "N2": 0.08}, "hyperfine_couplings_MHz": [{"atom": "As252", "isotope": "As-75", "isotropic": 1066.6, "principal_values": [900.7, 908.0, 1391.2]}, {"atom": "C20", "isotope": "C-13", "isotropic": 16.8, "principal_values": [2.4, 2.9, 45.1]}, {"atom": "C8", "isotope": "C-13", "isotropic": 13.7, "principal_values": [-0.3, 0.6, 40.9]}, {"atom": "N2", "isotope": "N-14", "isotropic": 14.4, "principal_values": [8.9, 9.6, 24.6]}], "localised_orbitals": [{"eV": 0.35, "spin": "down", "filling": 0.0, "share_on_the_near_atoms": 0.82, "largest_shares": {"As252": 0.4, "C20": 0.11, "C8": 0.11, "N2": 0.08}}], "included_correction_for_periodic_images_eV": 0.06}, {"charge": "0", "net_spin_moment_mu_B": 0, "atoms": [{"atom": "As252", "bonds_angstrom": {"N2": 1.92, "C20": 2.032, "C8": 2.059}, "bond_angles_degrees": [98.6, 100.5, 107.2], "iao_charge": 0.72}], "new_bonds_angstrom": {"N2–As252": 1.92, "C8–As252": 2.06, "C20–As252": 2.03}, "largest_move_of_a_host_atom_angstrom": {"within 5 Å": 0.05, "beyond": 0.01}, "included_correction_for_periodic_images_eV": 0.0, "near_atoms_angstrom": {"As252": [0.0, 0.0, 0.0], "N2": [0.04, 1.87, 0.43], "C20": [-0.8, -0.7, 1.73], "C8": [1.93, -0.71, 0.16], "Si11": [-1.55, 2.58, 0.27], "Si29": [-2.59, -0.04, 1.77], "Si17": [0.99, 2.45, 1.79], "Si19": [-0.75, -2.59, 1.77], "Si7": [1.81, -2.66, 0.2], "Si176": [3.02, 0.12, -1.17], "Si21": [2.75, -0.08, 1.79], "Si33": [0.09, -0.07, 3.3], "N6": [0.18, -3.29, 0.45], "O210": [-2.18, 2.27, -1.21], "O245": [0.61, -1.8, -2.97], "C30": [-2.56, 1.85, 1.71], "O229": [0.17, 0.68, -3.55]}}, {"charge": "−1", "net_spin_moment_mu_B": 1, "atoms": [{"atom": "As252", "bonds_angstrom": {"N2": 1.938, "C8": 2.054}, "bond_angles_degrees": [109.6], "iao_charge": 0.45}], "new_bonds_angstrom": {"N2–As252": 1.94, "C8–As252": 2.05}, "largest_move_of_a_host_atom_angstrom": {"within 5 Å": 0.14, "beyond": 0.04}, "hirshfeld_spins": {"As252": 0.49, "C20": 0.11}, "hyperfine_couplings_MHz": [{"atom": "As252", "isotope": "As-75", "isotropic": 48.6, "principal_values": [-164.5, -152.2, 462.3]}, {"atom": "C20", "isotope": "C-13", "isotropic": 117.1, "principal_values": [106.2, 106.5, 138.4]}, {"atom": "C8", "isotope": "C-13", "isotropic": 13.0, "principal_values": [11.1, 11.8, 16.2]}, {"atom": "N2", "isotope": "N-14", "isotropic": 5.7, "principal_values": [4.2, 4.8, 8.2]}], "localised_orbitals": [{"eV": 0.43, "spin": "up", "filling": 1.0, "share_on_the_near_atoms": 0.63, "largest_shares": {"C20": 0.26, "N2": 0.16, "As252": 0.1, "C48": 0.04}}, {"eV": 0.77, "spin": "down", "filling": 1.0, "share_on_the_near_atoms": 0.7, "largest_shares": {"C20": 0.36, "N2": 0.12, "As252": 0.12}}, {"eV": 2.96, "spin": "up", "filling": 1.0, "share_on_the_near_atoms": 0.81, "largest_shares": {"As252": 0.41, "C20": 0.17}}], "included_correction_for_periodic_images_eV": 0.06}, {"charge": "−2", "net_spin_moment_mu_B": 0, "atoms": [{"atom": "As252", "bonds_angstrom": {"N2": 1.99, "C8": 2.065}, "bond_angles_degrees": [108.9], "iao_charge": 0.17}], "new_bonds_angstrom": {"N2–As252": 1.99, "C8–As252": 2.07}, "largest_move_of_a_host_atom_angstrom": {"within 5 Å": 0.28, "beyond": 0.1}, "localised_orbitals": [{"eV": 1.69, "spin": "both", "filling": 1.0, "share_on_the_near_atoms": 0.66, "largest_shares": {"C20": 0.44, "N2": 0.07}}, {"eV": 3.2, "spin": "both", "filling": 1.0, "share_on_the_near_atoms": 0.85, "largest_shares": {"As252": 0.44, "C20": 0.09, "Si176": 0.08}}], "included_correction_for_periodic_images_eV": 0.27}], "charges_tried_and_not_held_with_the_passivant": {"HSE06": {"+2": "a hole lay in the stack's own filled states, wholly or in part"}, "r²SCAN": {"+2": "a hole lay in the stack's own filled states, wholly or in part"}}, "run_times": ["r²SCAN relaxation in our DFT code, 5 runs (250 to 251 atoms): 35 to 96 s each on 16 vCPUs (AMD EPYC).", "search of the defect's forms with the learned potential PET-MAD, 2 runs (250 atoms): 278 to 297 s each on 16 vCPUs (AMD EPYC, Intel Xeon).", "r²SCAN single point with a search for lower states in our DFT code, 4 runs (250 to 251 atoms): 76 to 328 s each on 16 vCPUs (AMD EPYC, Intel Xeon).", "r²SCAN rough single points on the proposed forms in our DFT code, 3 runs (250 atoms): 63 to 76 s each on 16 vCPUs (AMD EPYC, Intel Xeon).", "HSE06 relaxation in our DFT code (251 atoms): 246 s on 16 vCPUs (AMD EPYC).", "HSE06 single point with a search for lower states in our DFT code, 4 runs (250 to 251 atoms): 25 to 39 s each on one H200.", "HSE06 relaxation in our DFT code, 3 runs (250 atoms): 13 to 22 s each on one H200.", "HISS single point with a search for lower states in our DFT code, 4 runs (250 to 251 atoms): 39 to 83 s each on one H200.", "TASK single point with a search for lower states in our DFT code, 4 runs (250 to 251 atoms): 71 to 154 s each on 16 vCPUs (AMD EPYC).", "r²SCAN relaxation in our DFT code, 10 runs (250 atoms): 10 to 17 s each on one H100.", "r²SCAN single point with a search for lower states in our DFT code, 4 runs (250 atoms): 11 to 16 s each on one H100.", "HSE06 relaxation in our DFT code, 5 runs (250 atoms): 13 to 25 s each on one H100.", "HSE06 single point with a search for lower states in our DFT code, 5 runs (250 atoms): 29 to 53 s each on one H100.", "HISS single point with a search for lower states in our DFT code, 4 runs (250 atoms): 44 to 69 s each on one H100.", "TASK single point with a search for lower states in our DFT code, 4 runs (250 atoms): 11 to 20 s each on one H100."]}